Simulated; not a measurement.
{"formula": "Li2B4O7", "space_group": "I4_1cd", "property": "the electronic and static permittivities, Born charges and optical vibrations at Γ", "method": {"name": "the dielectric response, starting from the crystal as relaxed in HSE06", "program": "our DFT code", "run_in": "HSE06", "as_run": ["Our DFT code calculated the response to a field and the vibrations at Γ by perturbation theory in HSE06, for the relaxed crystal. The force constants come from a coarser k-mesh than usual, and are corrected by the change that r²SCAN shows between the two."], "by_quantity": ["birefringence: HSE06, of the electrons alone, at long wavelengths; in size", "refractive index: HSE06, of the electrons alone, at long wavelengths"], "in_general": "Perturbation theory gives the electronic permittivity and, except in most magnets, the Born charges. Where it can't take the ground state's functional, another stands in. Harmonic vibrations give the ions' part. Against measurements, r²SCAN's electronic permittivity was typically 5% off (HSE06's 2%), at worst 31% high or 66% low, and the top frequency 3%. Across 120 crystals, r²SCAN's static permittivity was typically 4% off below 20, and 21% above. Our DFT code gives the electrons' response and force constants. A repeat uses VASP. Our own scripts take slopes where runs give only forces or Berry phases, impose symmetry and sum rules, find the modes, and apply Gonze and Lee's formulas."}, "notes": ["Our DFT code calculated the response to a field and the vibrations at Γ by perturbation theory in HSE06, for the relaxed crystal. The force constants come from a coarser k-mesh than usual, and are corrected by the change that r²SCAN shows between the two."], "values": {"electronic_permittivity": 2.41, "static_permittivity": 5.5, "refractive_index": 1.552, "birefringence": 0.052, "lowest_optical_vibration_at_Γ_in_cm⁻¹": 94, "highest_vibration_at_Γ_without_the_longitudinal_shift_in_cm⁻¹": 1521, "highest_vibration_at_Γ_with_the_longitudinal_shift_in_cm⁻¹": 1521}, "structure": {"cell": {"a": 9.468, "c": 10.748}, "sites": [["Li", "16b", 0.1676, 0.1817, 0], ["B", "16b", 0.0473, 0.1136, 0.7503], ["B", "16b", 0.0792, 0.3312, 0.6171], ["O", "8a", 0, 0, 0.1739], ["O", "16b", 0.0631, 0.3465, 0.0965], ["O", "16b", 0.0748, 0.1748, 0.3197], ["O", "16b", 0.1279, 0.2215, 0.6855]], "relaxed_in": "HSE06", "starting_structure": "a measured one from the Crystallography Open Database"}, "notes_on_the_results": {"notes": ["Electronic permittivity ε∞, with the ions held: 2.46 in the plane of a and b and 2.30 along c, with a mean of 2.41. Well below the gap and above the vibrations, the mean gives a refractive index of 1.552, and the birefringence is 0.052, with the lower index for a field along c.", "Born charges in e, as means over directions, with their range over an element's sites: Li +1.11, B +2.04 to +2.35, O −1.62 to −1.55.", "Static permittivity, with the ions free and the cell held: 5.51 in the plane of a and b and 5.39 along c, with a mean of 5.47. Of the 3.06 that the ions add to the mean, 0.41 comes from the vibration at 416 cm⁻¹ (kinetic energy 70% Li and 26% O) and 0.40 from that at 267 cm⁻¹ (55% Li and 36% O). The lowest vibration that adds 0.1 or more is at 136 cm⁻¹ (78% O and 18% B), and adds 0.17. The polar vibrations' mean frequency, weighted by what each adds and taken over inverse squares, is 304 cm⁻¹.", "Optical vibrations at Γ, without the longitudinal shift, run from 94 to 1521 cm⁻¹, and number 153. The lowest one's kinetic energy is 69% O and 29% B, and the highest one's 68% B and 32% O. With the field that a long polar wave brings, the polar vibrations reach 1505 cm⁻¹ at most, so the highest frequency is still the 1521 of one that isn't polar."]}, "run_times": {"this_calculation": ["Our DFT code, HSE06 DFPT Γ-point phonons with their ground state (52 atoms, 2×2×2 k-mesh): 39 min on 16 vCPUs (AMD EPYC).", "Our DFT code, r²SCAN DFPT Γ-point phonons with their ground state, 2 runs (52 atoms): 8.5 min (3×3×3 k-mesh) and 11 min (2×2×2 k-mesh) on 16 vCPUs.", "Our DFT code, HSE06 single point (52 atoms, 2×2×2 k-mesh): 33 s on 16 vCPUs (AMD EPYC).", "Our DFT code, HSE06 DFPT permittivity and Born charges with their ground state (52 atoms, 2×2×2 k-mesh): 6.3 min on 16 vCPUs (Intel Xeon).", "Together these used 18 vCPU-hours."]}}